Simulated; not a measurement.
{"formula": "W11MoO36", "space_group": "Pmmm", "property": "surface energy and band edges", "of": {"face": "(0 1 2)", "termination": "2 O (out of 8 O), with half a plane of W4O4 at 1.37 Å, 6 O (out of 8 O) at 2.74 Å and 4 O at 4.11 Å beneath it as cut"}, "method": {"name": "r²SCAN on a slab", "program": "dft"}, "notes": ["The cut isn't flat, but goes round some atoms.", "The cut breaks 5.4 W–O (1.90 Å) and 1.8 Mo–O (1.90 Å) bonds per nm², for the two new faces together.", "The slab is bare and stoichiometric. A learned potential (PET-OMat) chose its cut and starting positions, from which r²SCAN relaxed it, with its middle held.", "The values leave out spin–orbit coupling."], "caution": "Some of these results are doubtful; see the notes after them.", "structure": {"cell": {"a": 3.796, "b": 7.382, "c": 25.565}, "sites": [["W", "1a", 0, 0, 0], ["W", "2r", 0, 0.5, 0.2501], ["W", "4u", 0, 0.2501, 0.3751], ["W", "4u", 0, 0.25, 0.125], ["Mo", "1c", 0, 0, 0.5], ["O", "1b", 0.5, 0, 0], ["O", "1d", 0.5, 0, 0.5], ["O", "2q", 0, 0, 0.1429], ["O", "2q", 0, 0, 0.3572], ["O", "2r", 0, 0.5, 0.1071], ["O", "2r", 0, 0.5, 0.3931], ["O", "2t", 0.5, 0.5, 0.2501], ["O", "4u", 0, 0.1779, 0.4464], ["O", "4u", 0, 0.1787, 0.0536], ["O", "4u", 0, 0.3214, 0.1965], ["O", "4u", 0, 0.3212, 0.3036], ["O", "4v", 0.5, 0.2501, 0.3752], ["O", "4v", 0.5, 0.25, 0.125]], "relaxed_in": "r²SCAN", "starting_structure": "a calculated one from the Materials Project", "slab": {"atoms": 144, "thickness_A": 19.2, "surface_cell": {"a": 3.8, "b": 29.52, "gamma": 90.0}}}, "values": {"surface_energy_J_per_m2": null, "ionisation_energy_eV": null, "electron_affinity_eV": null}, "ground_state": {"method": "r²SCAN", "program": "dft", "energy_above_hull_meV_per_atom": 53, "magnetic_order": "none"}, "notes_on_the_results": {"notes": ["More than 3.5 Å below the face, neighbouring atoms move 0.9 Å against each other as the slab relaxes, so it may no longer be a piece of this crystal. So its figures are unreliable, and none is given as a value.", "The remaining notes are on the crystal's structure and ground state.", "At its size, the gap in r²SCAN is typically 20 to 40% too narrow, by our tests, and can be under half the real one."], "on_the_method": {"known_error": "None applies, since it gives no value."}}, "run_times": {"this_property": ["The learned potential PET-OMat, first guess at the structure, which DFT may not use (48 atoms): 11 s on 4 vCPUs (Intel Xeon).", "The learned potential PET-OMat, screening and relaxations of candidate slabs, 6 runs: from 7 s (at most 128 atoms) to 20 min (at most 200 atoms, 9 faces) on 16 vCPUs (AMD EPYC), summing to 46 min.", "r²SCAN single point, 15 runs: from 30 s (96 atoms, 16 k-points, cell with vacuum) to 11 min (48 atoms, 540 k-points) on 16 vCPUs, summing to 46 min.", "r²SCAN single point (240 atoms, 30 k-points, cell with vacuum): 19 min on 32 vCPUs (Intel Xeon).", "r²SCAN relaxation in a fixed cell, 5 runs (cell with vacuum): from 51 s (96 atoms, 6 k-points, 8 steps) to 20 min (144 atoms, 20 k-points, 17 steps) on 16 vCPUs, summing to 29 min.", "r²SCAN single point with band energies, 4 runs: from 7 s (48 atoms, 30 k-points, bands at 1 k-point) to 3.4 min (144 atoms, 30 k-points, bands at 15 k-points, cell with vacuum) on 16 vCPUs (AMD EPYC), summing to 6.7 min.", "HSE06 single point with band energies (48 atoms, 18 k-points, bands at 5 k-points): 55 s on 32 vCPUs (AMD EPYC).", "HSE06 single point (96 atoms, 9 k-points, cell with vacuum): 8.2 min on 16 vCPUs (Intel Xeon).", "Together these used 47 vCPU-hours.", "These runs were for 4 cuts of its faces together."]}}